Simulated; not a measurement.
{"formula": "Rb3PuBr6", "space_group": "P2_1/c", "property": "a calculation that gave no result", "of": {"calculation": "the phonons' Boltzmann equation", "settings": {"functional": "r2SCAN", "temperature": 300, "grain": 100}}, "method": {"name": "the phonons' Boltzmann equation, for the crystal as relaxed in r²SCAN+rVV10", "program": "dft"}, "notes": ["The remaining notes are on the crystal's structure and ground state.", "A partly filled 5f shell has several states in r²SCAN, and a calculation can end in one that is up to 0.1 eV per atom above the lowest, with another gap and another ranking of the magnetic orders.", "r²SCAN puts the filled 5f levels of plutonium too high and the empty ones too low, so the real gap may be much wider than r²SCAN's, as it was by 1.5 to 2 eV in our tests of three dioxides.", "With spin–orbit coupling a gap in r²SCAN+rVV10 is usually too narrow, so it needn't be nearer the real one than the gap without.", "r²SCAN+rVV10 can choose the wrong magnetic order, or give one to a crystal that really has none."], "caution": "The crystal's structure or ground state is in some doubt; see the notes after the results.", "structure": {"cell": {"a": 7.82, "b": 8.738, "c": 13.416, "beta": 122.45}, "sites": [["Rb", "2a", 0, 0, 0], ["Rb", "4e", 0.2056, 0.0905, 0.7451], ["Pu", "2d", 0.5, 0, 0.5], ["Br", "4e", 0.1456, 0.1676, 0.4473], ["Br", "4e", 0.271, 0.7169, 0.425], ["Br", "4e", 0.4075, 0.0589, 0.2666]], "relaxed_in": "r²SCAN+rVV10", "starting_structure": "a calculated one from the Alexandria database"}, "ground_state": {"method": "r²SCAN+rVV10", "program": "dft", "energy_above_hull_meV_per_atom": 32, "magnetic_order": "ferromagnetic", "kind_of_order_is_decided_in_this_method": false}, "notes_on_the_results": {"notes": ["The conductivity isn't settled, since in 1 of the first 2 pairs of displaced supercells the electrons settled with other magnetic moments than the crystal's at rest.", "The remaining notes are on the crystal's structure and ground state.", "The ground state's moments on plutonium are the spins alone, without the orbital moments that spin–orbit coupling brings. The real moments on plutonium, and their order, may be quite different, or they may vanish.", "The magnetic order is undecided, since the lowest states are too close to rank with confidence."]}, "run_times": {"this_calculation": ["Drawing of randomly displaced supercells: 2 s on 4 vCPUs (AMD EPYC).", "r²SCAN+rVV10 single point, with its SCF unconverged, 2 runs (100 atoms, 2 k-points, spin-polarised): 21 to 36 min each on 16 vCPUs.", "r²SCAN+rVV10 single point, 2 runs (100 atoms, 2 k-points, spin-polarised): 1.8 to 2.5 h each on 32 vCPUs.", "r²SCAN+rVV10 single point, 2 runs (60 atoms, 4 k-points, spin-polarised): 38 to 57 min each on 16 vCPUs (Intel Xeon).", "Together these used 179 vCPU-hours."]}}